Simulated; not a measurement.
{"property": "adsorption energy", "adsorbate": "GeCl4", "adsorbate_name": "germanium tetrachloride", "adsorbate_formula": "Cl4Ge", "surface": "bare Mo(110)", "series": ["Adsorption of the compounds MCl4 on bare Mo(110), changing the central atom M", "Adsorption of GeCl4 on the close-packed faces of bare metals, changing the metal", "Adsorption of GeCl4 on the metals, nitrides and oxides that meet in selective deposition, changing the surface"], "definition": "The energy of the slab with one adsorbate, less those of the relaxed clean slab and the free adsorbate, so that a negative one means binding. It has no zero-point, thermal or spin–orbit term.", "method": "Plane-wave PAW DFT, with a dipole correction and Gaussian smearing of 0.2 eV, extrapolated to none. r²SCAN+rVV10 relaxed the slabs at a cutoff of 570 eV with a Γ-centred 3×3 mesh. rev-vdW-DF2 and vdW-DF2 each relaxed the lowest structure and its references again, with no search of its own (so a looser form may be lower in it) and with the slab scaled to its own lattice, at 510 eV (570 for vdW-DF2). The free adsorbate is in a box, at Γ with 0.01 eV of smearing. The DFT code's cutoffs are the middle of a smooth edge, and its single points have its search for lower electronic states. The slab's runs have no spin.", "slab": "The slab was cut from the bulk crystal, with 4 atomic layers. The lowest 2 are held at the bulk's places. Its cell has 64 Mo, and one adsorbate on one side, which is 0.89 per nm².", "search": "The learned potential PET-MAD with D3 and another learned potential proposed poses from 208 starts and 48 further moves. DFT took a few steps in 13 trials, and went on to relax 5. The search was for the whole molecule, and didn't look for its reactions, whose products may lie much lower. Starts were put in contact, so a barrier may lie between the gas and a structure here.", "known_errors": "Against 21 measured energies of atoms, CH₃, CO and NO on late transition metals, most at a higher coverage than ours, r²SCAN+rVV10 failed our check. It missed them by 0.55 eV on average (23% of their mean), always binding too strongly, and changes between like cases by 0.14 eV (38%). The other methods' errors in the energies were 20% in rev-vdW-DF2, 8% in vdW-DF2 and 8% in RPBE. For CO and NO alone r²SCAN+rVV10's error was 51%, and it put CO on another site on 4 of 5 metals where it is measured on top. None of those adsorbates had Cl or Ge. Against the RPA on its own structures, on Cu, Ru, Mo and TiN, r²SCAN+rVV10 bound molecules more strongly by 0.42 eV on average (44%, in 38 cases), and atoms and radicals by 0.45 eV (12%, in 17). rev-vdW-DF2 did so by 21% and 13%. In 70 random cases, two searches that were at least as thorough as this one differed by over 0.05 eV in five (by up to 1.2 eV, or about 50%), and in a sixth only one of them found a minimum with the molecule whole. So a lower structure is missed in a few per cent or more. In 25 cases, 1.3 to 2 times the area moved the energy by 0.02 eV on average (1%), and 0.19 at most. On ten metallic faces two more held layers moved CO's and O's energies by 0.06 eV on average (2%), and by 0.13 at most.", "outcome": "No start stayed whole when DFT relaxed it, even one that began with no bond to the surface, so there is no value for the whole adsorbate. The rest is for the lowest product of those starts or of the same at other sites, which needn't be the lowest that there is.", "energy_of_that_product_eV": {"r²SCAN+rVV10": -8.81, "rev-vdW-DF2": -8.32, "vdW-DF2": -7.07}, "agreement": "The 3 functionals agree on the sign. They span 1.74 eV, or 20% of r²SCAN+rVV10's value.", "in_r²SCAN+rVV10": {"geometry": {"about": "A bond here is a distance within 0.4 Å of the sum of two covalent radii, or 0.3 Å with H.", "binding": "It is split into Ge (bonded to the surface's Mo) and 4 × Cl (bonded to the surface's Mo). Within the adsorbate 4 Ge–Cl bonds opened.", "bonds_to_the_surface": {"adsorbate Ge (which had bonds to 4 Cl) to surface Mo": {"ang": [2.49, 2.56, 2.82, 2.84], "bond_index_ICOBI": [0.73, 0.67, 0.42, 0.39]}, "adsorbate Cl (which had bonds to 1 Ge) to surface Mo": {"ang": [2.44, 2.49, 2.51, 2.51, 2.55, 2.55, 2.55, 2.56, 2.57, 2.59, 2.61, 2.64], "bond_index_ICOBI": [0.37, 0.34, 0.32, 0.32, 0.29, 0.29, 0.29, 0.29, 0.29, 0.26, 0.24, 0.24]}}, "height_of_its_lowest_Cl_over_the_outermost_Mo_ang": 1.9, "largest_move_in_the_slab_but_for_H_ang": {"Mo": 0.17}, "shortest_distance_to_its_periodic_images_ang": 4.31}, "rVV10's_term_within_the_whole_eV": -0.81, "bader_charges_e": {"net_on_the_adsorbate's_atoms": -2.85, "at_its_closest_bonds_before_and_after": {"adsorbate Cl (which had bonds to 1 Ge)": [-0.49, -0.63], "adsorbate Ge (which had bonds to 4 Cl)": [1.98, -0.31], "surface Mo": [-0.07, 0.04]}}, "dipole_of_the_free_adsorbate_debye": 0.0, "work_function_clean_and_covered_eV": [4.74, 4.65], "d_band_centre_of_the_clean_site_from_the_fermi_level_eV": {"Mo": -0.22}, "other_relaxed_structures": [{"binding": "It is split into Ge (bonded to the surface's Mo) and 4 × Cl (bonded to the surface's Mo). Within the adsorbate 4 Ge–Cl bonds opened.", "energy_from_the_same_zero_eV": -8.55}], "structure": {"about": "In Å, from the slab's nearest atom, with z along the outward normal.", "cell_ang": [[10.891, 0.0, 0.0], [-3.63, 10.268, 0.0], [0.0, 0.0, 28.0]], "adsorbate": ["Ge -4.55 1.44 1.96", "Cl -4.26 6.89 1.97", "Cl -7.12 -0.94 1.95", "Cl -1.12 0.90 1.97", "Cl -7.79 3.59 1.96"], "nearest_atoms_of_the_slab": ["Mo 0.00 0.00 0.00", "Mo -8.32 0.09 0.03", "Mo -3.71 2.72 0.00", "Mo -5.59 7.79 0.04", "Mo -7.33 -2.55 0.03", "Mo -7.36 5.19 0.03", "Mo -9.11 2.61 0.02", "Mo -6.36 2.59 0.11", "Mo -5.54 0.01 0.09", "Mo -2.81 7.73 0.03", "Mo -1.00 2.63 0.07", "Mo -4.58 5.21 0.02", "Mo -2.86 0.09 0.16", "Mo -10.11 5.25 0.03", "Mo -1.82 5.11 0.00", "Mo -4.54 -2.57 0.02"]}}, "as_the_other_functionals_relaxed_it": {"rev-vdW-DF2": {"lattice_longer_by_percent": 0.1, "bond_from_its_Ge_to_Mo_ang": 2.52}, "vdW-DF2": {"lattice_longer_by_percent": 2.7, "bond_from_its_Ge_to_Mo_ang": 2.58}}, "orbital_levels_from_the_vacuum_eV": {"about": "An empty level within 1.2 eV of the vacuum is left out.", "r²SCAN+rVV10": {"free_adsorbate": {"highest_filled": -8.57, "lowest_empty": -3.28}}}, "runs_below": "They are those on the slab with its adsorbate, and any that ran out of memory. The references' had like inputs, and are left out with their warnings. The first steps were stopped after six on purpose, which the DFT code can call a failure.", "run_times": ["relaxations with a learned potential, and not DFT (69 atoms): 15 s on one shared H100.", "search for poses with the learned potential PET-MAD-S 1.6.0 and D3 (69 atoms): 392 s on 16 vCPUs (Intel Xeon).", "r²SCAN+rVV10 first steps from several poses in the DFT code, 4 runs (69 atoms): 461 to 4,444 s each on 8 vCPUs (AMD EPYC, Intel Xeon).", "r²SCAN+rVV10 relaxation, 4 runs (69 atoms): 465 to 2,807 s each on 8 vCPUs (AMD EPYC, Intel Xeon).", "run in the DFT code that needed more memory, 2 runs: 310 to 645 s each on 8 vCPUs (AMD EPYC, Intel Xeon).", "r²SCAN+rVV10 single point (69 atoms): 724 s on 16 vCPUs (Intel Xeon).", "r²SCAN+rVV10 single point (69 atoms): 374 s on 8 vCPUs (AMD EPYC).", "rev-vdW-DF2 relaxation (69 atoms): 248 s on 8 vCPUs (AMD EPYC).", "rev-vdW-DF2 single point (69 atoms): 362 s on 8 vCPUs (Intel Xeon).", "vdW-DF2 relaxation (69 atoms): 260 s on 8 vCPUs (AMD EPYC).", "vdW-DF2 single point (69 atoms): 117 s on 16 vCPUs (Intel Xeon)."]}